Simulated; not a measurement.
{"formula": "Cs(NH3)OH", "space_group": "P2_1/c", "property": "surface energy and band edges", "of": {"face": "(0 0 1)", "termination": "H (out of CsH2), with H at 0.09 Å, N at 0.43 Å, half a plane of H at 0.72 Å, N at 1.36 Å, H at 1.45 Å, Cs at 1.81 Å, half a plane of H at 1.93 Å, H at 2.02 Å, CsH (out of CsH2) at 2.64 Å and H at 2.87 Å beneath it as cut"}, "method": {"name": "r²SCAN+rVV10 on a slab, with HSE06 for the band edges that are marked so", "program": "dft", "known_error": "In our tests on ten faces, ionisation energies were on average 0.4 eV off in HSE06 and 0.8 in r²SCAN, and up to 1.1 and 1.7 too low (MgO), and seven faces' affinities 0.3 and 0.4 eV off on average, and up to 0.9 and 1.2; the surface energy is untested."}, "notes": ["The band edges are the crystal's own, and leave out the face's states in the gap.", "The cut isn't flat, but goes round some atoms.", "The slab is bare and stoichiometric. A learned potential (PET-OMat) chose its cut and starting positions, from which r²SCAN+rVV10 relaxed it, with its middle held. A reconstruction may have been missed.", "The remaining notes are on the crystal's structure and ground state.", "The gap in r²SCAN+rVV10 is typically 20 to 30% too narrow, by our tests."], "values": {"surface_energy_J_per_m2": 0.31, "ionisation_energy_eV": 4.39, "electron_affinity_eV": -0.42, "ionisation_energy_hse06_eV": 5.15, "electron_affinity_hse06_eV": -0.7, "filled_surface_states_above_valence_top_eV": 0.17, "tensile_surface_stress_averaged_over_directions_N_per_m": 0.1, "outer_atoms_move_out_from_slab_middle_A": {"H": 0.17}}, "structure": {"cell": {"a": 4.357, "b": 18.19, "c": 7.945, "beta": 90.07}, "sites": [["Cs", "4e", 0.241, 0.2162, 0.4367], ["Cs", "4e", 0.247, 0.0639, 0.8338], ["O", "4e", 0.2819, 0.0492, 0.2339], ["O", "4e", 0.2728, 0.6962, 0.7447], ["N", "4e", 0.2193, 0.6553, 0.3897], ["N", "4e", 0.245, 0.5707, 0.0065], ["H", "4e", 0.0532, 0.5624, 0.0789], ["H", "4e", 0.1316, 0.0852, 0.197], ["H", "4e", 0.2508, 0.7064, 0.3354], ["H", "4e", 0.2521, 0.6634, 0.5172], ["H", "4e", 0.256, 0.5269, 0.9254], ["H", "4e", 0.2587, 0.6585, 0.8308], ["H", "4e", 0.3876, 0.6205, 0.3462], ["H", "4e", 0.426, 0.5658, 0.0897]], "relaxed_in": "r²SCAN+rVV10", "starting_structure": "a calculated one from the Materials Project", "slab": {"atoms": 168, "thickness_A": 23.8, "surface_cell": {"a": 4.36, "b": 18.19, "gamma": 90.0}}}, "ground_state": {"method": "r²SCAN+rVV10", "program": "dft", "energy_above_hull_meV_per_atom": 0, "magnetic_order": "none"}, "notes_on_the_results": {"notes": ["The slab's lowest empty level lies 1.1 eV below the crystal's conduction band. It isn't counted as a state of the face, since it is bound by under 0.7 eV, if at all, and so probably spreads into the vacuum.", "The cut breaks 5.0 Cs–O (3.19 to 3.32 Å) bonds per nm², besides 10.1 Cs–N (3.45 to 3.67 Å) and 2.5 Cs–O (3.40 Å) contacts and 7.6 H···O (1.92 to 2.06 Å) and 5.0 H···N (2.11 to 2.12 Å) hydrogen bonds, for the two new faces together.", "Another cut of this face gives 0.37 J/m²."]}, "run_times": {"this_property": ["The learned potential PET-OMat, first guess at the structure, which DFT may not use (56 atoms): 19 s on 4 vCPUs (AMD EPYC).", "The learned potential PET-OMat, screening and relaxations of candidate slabs, 4 runs: from 6.5 min (at most 128 atoms, 1 face) to 38 min (at most 200 atoms, 8 faces) on 16 vCPUs (AMD EPYC), summing to 65 min.", "r²SCAN+rVV10 single point, 19 runs: from 11 s (56 atoms, 6 k-points, cell with vacuum) to 90 s (168 atoms, 10 k-points, cell with vacuum) on 16 vCPUs, summing to 11 min.", "r²SCAN+rVV10 relaxation in a fixed cell, 10 runs (cell with vacuum): from 40 s (112 atoms, 4 k-points, 8 steps) to 83 s (112 atoms, 4 k-points, 14 steps) on 16 vCPUs, summing to 9.8 min.", "r²SCAN+rVV10 single point with band energies, 7 runs: from 7 s (56 atoms, 10 k-points, bands at 1 k-point) to 2.7 min (168 atoms, 10 k-points, bands at 15 k-points, cell with vacuum) on 16 vCPUs, summing to 11 min.", "HSE06 single point with band energies (56 atoms, 10 k-points, bands at 3 k-points): 25 s on 16 vCPUs (Intel Xeon).", "HSE06 single point, 5 runs (cell with vacuum): from 41 s (56 atoms, 6 k-points) to 98 s (112 atoms, 3 k-points) on 16 vCPUs (AMD EPYC), summing to 6.5 min.", "Together these used 28 vCPU-hours.", "These runs were for 5 cuts of its faces together."]}}